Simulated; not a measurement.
{"material": "CuAu(101) on MoN(0001) (δ-MoN structure)", "family": "metal films on conducting carbides and nitrides", "design": {"metal": "CuAu(101)", "substrate": "MoN(0001)"}, "interface": "CuAu(101) on MoN(0001) (δ-MoN structure)", "metal_structure": "L1₀", "model": "A clean film on a clean face, at 0 K. It is strained to a common cell with at least six of its atoms to a layer, and never to a smaller one or a multiple of that, even where the two lattices match, so it usually meets the face at many different sites. The work of adhesion is the work to part them, or twice the metal's surface energy if that is less. The contact angle follows from it by the Young–Dupré equation.", "method": "r²SCAN+rVV10 with PAW at 450 eV, in the DFT code. The learned potential PET-MAD searched for the face's reconstruction and the film's placing, and DFT relaxed the lowest that it found, with the ceramic's lower half held and the film's outer layers rigid. There is no dipole correction. The metal's surface energy is for the film's own strain, by r²SCAN+rVV10, with its own PAW datasets and a smooth cutoff centred on 450 eV. The crystal was strained in the plane as the film is, and its planes' spacing was relaxed. A slab of eight such planes, with one cell in the plane and so no room to reconstruct, was relaxed along its normal, and counted from that crystal. Left free, its planes had moved sideways by under 0.5 Å. With no strain that method gives 1.44 J/m², against 1.41 at 450 eV in the DFT code. Left free, that unstrained slab's planes slide by 1.1 Å, and it gives 1.40 J/m². Each material's crystal, the ceramic's surface energy and an insulator's band edges were calculated once beforehand, and aren't among this design's timed runs. The crystals and edges are from the DFT code, and a surface energy whose method isn't given above is from the DFT code.", "check_against_measurements": {"summary": "The work of adhesion was compared with published wetting, mostly read at second hand (Samsonov 1980, Xiao 1996, Nicholas 1998, Frage 2002, and others). Nearly all is of liquid drops, whose works were divided by 0.78, the median ratio of the liquids' measured tensions to the calculated surface energies. Only six pairs on these crystals were scored, too few for a verdict. Changes between Ag, Cu, Co and Ni on TiN were 0.89 J/m² off, against 1.68 for predicting none. The one change of substrate was 2.7 J/m² off, against a single doubtful angle for Co on ZrN, so the least change is supported only for a change of metal. On TiN and TiC, Ag, Cu, Co and Sn came out 0.5 to 1.2 J/m² too high. Pairs that reacted in the laboratory or were disputed were left out, though some are allowed here, such as Co on TiC. The angle was not scored, and the height is unchecked. Those six are all on the rock salt structure. Two that were found later, Cu on Mo₂C and Ag on Ti₂SnC, were missed by 0.1 and 0.2 J/m². The second was calculated to wet fully, so its value is just twice silver's surface energy. The other structures are unchecked, as are films of Sb, Bi and compounds.", "properties": {"work of adhesion": {"bar": "missed, with an error in a change of 1.30 J/m² where at most 0.45 was allowed, on 4 independent changes where 8 were needed", "least_change_taken_as_resolved": "1.5 J/m²"}}}, "warnings": ["The film is perfectly ordered, and none of its elements is let gather at a face. Its contact angle is only formal."], "caution": "Some of these results are doubtful; see the notes after them.", "work_of_adhesion_J_per_m2": 2.27, "work_to_part_J_per_m2": 2.27, "work_to_part_before_sides_relax_J_per_m2": 2.76, "work_to_part_by_PET_MAD_J_per_m2": 1.64, "given_back_as_sides_relax_J_per_m2": {"film": 0.41, "ceramic": 0.08}, "contact_angle_degrees": 63, "metal_surface_energy_J_per_m2": 1.56, "ceramic_surface_energy_mean_of_both_faces_J_per_m2": 2.77, "first_layer_above_highest_ceramic_atom_angstrom": 1.49, "first_layer_to_nearest_ceramic_atom": {"Au–N": {"least_angstrom": 2.08, "mean_angstrom": 2.56, "film_atoms": 10, "film_atoms_near_the_least": 4, "near_means_within_angstrom": 0.35}, "Au–Mo": {"least_angstrom": 2.82, "mean_angstrom": 3.07, "film_atoms": 10, "film_atoms_near_the_least": 7, "near_means_within_angstrom": 0.35}, "Cu–N": {"least_angstrom": 1.85, "mean_angstrom": 2.25, "film_atoms": 10, "film_atoms_near_the_least": 7, "near_means_within_angstrom": 0.35}, "Cu–Mo": {"least_angstrom": 2.77, "mean_angstrom": 2.96, "film_atoms": 10, "film_atoms_near_the_least": 7, "near_means_within_angstrom": 0.35}}, "in_the_top_angstrom_of_a_cell_of_the_bare_face": "2 N", "area_angstrom2": 141.8, "film_principal_strains": [0.0684, 0.0286], "angle_as_laid_between_film_shortest_in_plane_bond_and_face_shortest_repeat_degrees": 15.3, "k_mesh": [3, 2, 1], "crystals": ["MoN is indexed in P63mc, with a = 5.723 Å, c = 5.630 Å, as DFT relaxed it. It started from the Crystallography Open Database's entry 1532798, which PET-MAD relaxed first.", "CuAu is indexed in P4/mmm, with a = 2.845 Å, c = 3.533 Å, as DFT relaxed it. It started from the Crystallography Open Database's entry 9004223, which PET-MAD relaxed first."], "structure_relaxed_by_PET_MAD": {"cell_angstrom": [[0.0, 9.913, 0.0], [-14.309, 4.957, 0.0], [0.0, 0.0, 29.884]], "elements": ["N", "N", "N", "N", "N", "N", "N", "N", "N", "N", "N", "N", "N", "N", "N", "Mo", "Mo", "Mo", "Mo", "Mo", "Mo", "Mo", "Mo", "Mo", "Mo", "Mo", "Mo", "Mo", "Mo", "Mo", "Mo", "Mo", "Mo", "Mo", "Mo", "N", "N", "N", "N", "N", "N", "N", "N", "N", "N", "N", "N", "N", "N", "N", "N", "N", "N", "N", "N", "Mo", "Mo", "Mo", "Mo", "Mo", "Mo", "Mo", "Mo", "Mo", "Mo", "Mo", "Mo", "Mo", "Mo", "Mo", "Mo", "Mo", "Mo", "Mo", "Mo", "N", "N", "N", "N", "N", "N", "N", "N", "N", "N", "N", "N", "N", "N", "N", "N", "N", "N", "N", "N", "Mo", "Mo", "Mo", "Mo", "Mo", "Mo", "Mo", "Mo", "Mo", "Mo", "Mo", "Mo", "Mo", "Mo", "Mo", "Mo", "Mo", "Mo", "Mo", "Mo", "N", "N", "N", "N", "N", "N", "N", "N", "N", "N", "N", "N", "N", "N", "N", "N", "N", "N", "N", "N", "Mo", "Mo", "Mo", "Mo", "Mo", "Mo", "Mo", "Mo", "Mo", "Mo", "Mo", "Mo", "Mo", "Mo", "Mo", "Mo", "Mo", "Mo", "Mo", "Mo", "N", "N", "N", "N", "N", "Cu", "Cu", "Cu", "Cu", "Cu", "Cu", "Cu", "Cu", "Cu", "Cu", "Au", "Au", "Au", "Au", "Au", "Au", "Au", "Au", "Au", "Au", "Cu", "Cu", "Cu", "Cu", "Cu", "Cu", "Cu", "Cu", "Cu", "Cu", "Au", "Au", "Au", "Au", "Au", "Au", "Au", "Au", "Au", "Au", "Cu", "Cu", "Cu", "Cu", "Cu", "Cu", "Cu", "Cu", "Cu", "Cu", "Au", "Au", "Au", "Au", "Au", "Au", "Au", "Au", "Au", "Au", "Cu", "Cu", "Cu", "Cu", "Cu", "Cu", "Cu", "Cu", "Cu", "Cu", "Au", "Au", "Au", "Au", "Au", "Au", "Au", "Au", "Au", "Au"], "positions_angstrom": [[-11.456, 8.253, 5.509], [-0.009, 8.253, 5.509], [-2.871, 3.297, 5.509], [-5.732, 8.253, 5.509], [-8.594, 3.297, 5.509], [-7.153, 5.792, 5.507], [-10.014, 10.748, 5.507], [-12.876, 5.792, 5.507], [-1.429, 5.792, 5.507], [-4.291, 10.748, 5.507], [-7.163, 10.746, 5.5], [-10.024, 5.79, 5.5], [-12.886, 10.746, 5.5], [-1.439, 0.833, 5.5], [-4.301, 5.79, 5.5], [-8.586, 4.956, 6.669], [-11.448, 9.913, 6.669], [-0.001, 9.913, 6.669], [-2.863, 4.956, 6.669], [-5.725, 9.913, 6.669], [-4.337, 7.411, 6.607], [-7.198, 12.368, 6.607], [-10.06, 7.411, 6.607], [-12.922, 12.368, 6.607], [-1.475, 2.454, 6.607], [-7.111, 7.408, 6.612], [-9.973, 12.365, 6.612], [-12.835, 7.408, 6.612], [-1.388, 7.408, 6.612], [-4.25, 2.451, 6.612], [-5.726, 5.002, 6.61], [-8.588, 9.958, 6.61], [-11.45, 5.002, 6.61], [-0.003, 5.002, 6.61], [-2.865, 9.958, 6.61], [-8.582, 8.255, 7.914], [-11.444, 13.212, 7.914], [-14.305, 8.255, 7.914], [-2.858, 8.255, 7.914], [-5.72, 3.298, 7.914], [-7.145, 5.777, 8.093], [-10.007, 10.734, 8.093], [-12.868, 5.777, 8.093], [-1.422, 5.777, 8.093], [-4.283, 10.734, 8.093], [-4.314, 5.797, 8.061], [-7.176, 10.754, 8.061], [-10.038, 5.797, 8.061], [-12.899, 10.754, 8.061], [-1.452, 0.84, 8.061], [-5.722, 8.26, 8.106], [-8.584, 3.303, 8.106], [-11.446, 8.26, 8.106], [-14.308, 13.216, 8.106], [-2.861, 3.303, 8.106], [-8.655, 5.015, 9.484], [-11.517, 9.971, 9.484], [-0.07, 0.058, 9.484], [-2.931, 5.015, 9.484], [-5.793, 9.971, 9.484], [-7.264, 7.473, 9.449], [-10.126, 12.43, 9.449], [-12.988, 7.473, 9.449], [-1.541, 7.473, 9.449], [-4.403, 2.517, 9.449], [-8.537, 9.787, 9.457], [-11.399, 4.83, 9.457], [-14.26, 9.787, 9.457], [-2.814, 9.787, 9.457], [-5.675, 4.83, 9.457], [-9.896, 7.462, 9.453], [-12.758, 12.419, 9.453], [-1.311, 2.506, 9.453], [-4.172, 7.462, 9.453], [-7.034, 2.506, 9.453], [-5.723, 6.609, 10.747], [-8.585, 11.566, 10.747], [-11.447, 6.609, 10.747], [-0.0, 6.609, 10.747], [-2.862, 1.652, 10.747], [-10.017, 9.088, 10.925], [-12.878, 14.044, 10.925], [-1.432, 4.131, 10.925], [-4.293, 9.088, 10.925], [-7.155, 4.131, 10.925], [-8.585, 6.608, 10.925], [-11.447, 11.565, 10.925], [-0.0, 1.651, 10.925], [-2.862, 6.608, 10.925], [-5.723, 11.565, 10.925], [-7.154, 9.088, 10.925], [-10.015, 4.131, 10.925], [-12.877, 9.088, 10.925], [-1.43, 9.088, 10.925], [-4.292, 4.131, 10.925], [-8.542, 4.88, 12.322], [-11.404, 9.832, 12.333], [-14.268, 14.796, 12.322], [-2.823, 4.869, 12.318], [-5.679, 9.833, 12.329], [-4.404, 7.429, 12.287], [-7.264, 12.379, 12.29], [-10.121, 7.422, 12.284], [-12.982, 12.38, 12.306], [-1.536, 2.467, 12.289], [-7.061, 7.423, 12.31], [-9.928, 12.369, 12.297], [-12.788, 7.412, 12.3], [-1.334, 7.419, 12.278], [-4.198, 2.463, 12.296], [-5.776, 5.081, 12.273], [-8.635, 10.033, 12.275], [-11.504, 5.073, 12.272], [-0.041, 5.07, 12.267], [-2.912, 10.039, 12.273], [-8.577, 8.263, 13.685], [-11.46, 13.215, 13.674], [-0.008, 3.303, 13.676], [-2.879, 8.285, 13.644], [-5.723, 3.316, 13.662], [-7.172, 5.816, 13.754], [-10.035, 10.739, 13.751], [-12.887, 5.79, 13.752], [-1.439, 5.777, 13.716], [-4.305, 10.758, 13.741], [-4.272, 5.789, 13.661], [-7.13, 10.737, 13.679], [-10.007, 5.781, 13.673], [-12.863, 10.741, 13.707], [-1.416, 0.836, 13.679], [-5.724, 8.266, 16.203], [-8.596, 3.281, 16.105], [-11.5, 8.23, 16.1], [-0.08, 8.222, 16.076], [-2.893, 3.337, 16.163], [-8.603, 4.987, 15.062], [-11.467, 9.946, 15.109], [-0.011, 0.019, 15.075], [-2.862, 5.002, 15.061], [-5.718, 9.946, 15.098], [-7.176, 7.458, 15.093], [-10.016, 12.404, 15.02], [-12.921, 7.429, 15.063], [-1.452, 7.452, 14.953], [-4.3, 2.525, 15.03], [-8.588, 9.91, 15.069], [-11.443, 4.951, 15.069], [-14.316, 9.904, 15.073], [-2.876, 9.912, 15.07], [-5.723, 4.955, 15.054], [-10.024, 7.439, 15.02], [-12.862, 12.378, 15.085], [-1.436, 2.482, 15.051], [-4.281, 7.455, 15.043], [-7.126, 12.387, 15.039], [-4.353, 5.772, 16.185], [-7.232, 10.729, 16.221], [-10.092, 5.795, 16.219], [-13.006, 10.716, 16.286], [-1.506, 0.794, 16.218], [-2.352, 14.274, 17.776], [-1.26, 10.415, 18.041], [-14.105, 20.52, 17.887], [-5.7, 13.251, 17.308], [-4.145, 18.864, 17.511], [-9.715, 15.746, 18.048], [-8.449, 13.075, 17.99], [-6.566, 17.901, 17.943], [-12.763, 15.734, 17.319], [-10.061, 20.767, 17.294], [-4.561, 15.871, 18.27], [-3.673, 11.541, 17.862], [-2.055, 17.157, 17.805], [-7.193, 15.419, 17.488], [-6.332, 10.722, 18.163], [-11.74, 18.339, 18.241], [-11.106, 13.272, 17.506], [-8.983, 18.422, 17.522], [-14.401, 17.912, 17.543], [-13.722, 13.355, 18.155], [-3.102, 16.418, 20.161], [-1.85, 11.966, 19.967], [-14.783, 22.181, 20.107], [-6.229, 15.33, 20.076], [-4.704, 10.89, 20.118], [-10.193, 18.992, 20.057], [-9.02, 14.418, 20.044], [-7.689, 19.718, 20.05], [-13.378, 17.856, 20.086], [-11.869, 13.418, 20.038], [-3.99, 13.566, 19.95], [-2.556, 9.178, 19.937], [-1.083, 14.57, 19.984], [-6.844, 12.682, 20.014], [-5.291, 18.043, 20.081], [-11.214, 16.066, 20.033], [-9.736, 11.696, 19.835], [-8.264, 17.019, 19.936], [-13.985, 15.218, 20.068], [-12.472, 20.54, 19.986], [-2.373, 13.647, 22.168], [-0.942, 9.186, 22.168], [-13.82, 19.595, 22.168], [-5.234, 12.655, 22.168], [-3.804, 18.108, 22.168], [-9.527, 16.125, 22.168], [-8.096, 11.664, 22.168], [-6.665, 17.116, 22.168], [-12.389, 15.134, 22.168], [-10.958, 20.586, 22.168], [-4.519, 15.382, 22.168], [-3.088, 10.92, 22.168], [-1.657, 16.373, 22.168], [-7.381, 14.39, 22.168], [-5.95, 19.842, 22.168], [-11.673, 17.86, 22.168], [-10.243, 13.399, 22.168], [-8.812, 18.851, 22.168], [-14.535, 16.868, 22.168], [-13.104, 22.321, 22.168], [-2.936, 15.402, 24.384], [-1.505, 10.941, 24.384], [-14.383, 21.35, 24.384], [-5.798, 14.41, 24.384], [-4.367, 9.95, 24.384], [-10.09, 17.88, 24.384], [-8.659, 13.419, 24.384], [-7.228, 18.871, 24.384], [-12.952, 16.889, 24.384], [-11.521, 12.428, 24.384], [-3.651, 12.676, 24.384], [-2.22, 18.128, 24.384], [-0.79, 13.667, 24.384], [-6.513, 11.684, 24.384], [-5.082, 17.137, 24.384], [-10.806, 15.154, 24.384], [-9.375, 20.606, 24.384], [-7.944, 16.145, 24.384], [-13.667, 14.163, 24.384], [-12.236, 19.615, 24.384]]}, "structure_relaxed_by_DFT": {"cell_angstrom": [[0.0, 9.913, 0.0], [-14.309, 4.957, 0.0], [0.0, 0.0, 29.884]], "elements": ["N", "N", "N", "N", "N", "N", "N", "N", "N", "N", "N", "N", "N", "N", "N", "Mo", "Mo", "Mo", "Mo", "Mo", "Mo", "Mo", "Mo", "Mo", "Mo", "Mo", "Mo", "Mo", "Mo", "Mo", "Mo", "Mo", "Mo", "Mo", "Mo", "N", "N", "N", "N", "N", "N", "N", "N", "N", "N", "N", "N", "N", "N", "N", "N", "N", "N", "N", "N", "Mo", "Mo", "Mo", "Mo", "Mo", "Mo", "Mo", "Mo", "Mo", "Mo", "Mo", "Mo", "Mo", "Mo", "Mo", "Mo", "Mo", "Mo", "Mo", "Mo", "N", "N", "N", "N", "N", "N", "N", "N", "N", "N", "N", "N", "N", "N", "N", "N", "N", "N", "N", "N", "Mo", "Mo", "Mo", "Mo", "Mo", "Mo", "Mo", "Mo", "Mo", "Mo", "Mo", "Mo", "Mo", "Mo", "Mo", "Mo", "Mo", "Mo", "Mo", "Mo", "N", "N", "N", "N", "N", "N", "N", "N", "N", "N", "N", "N", "N", "N", "N", "N", "N", "N", "N", "N", "Mo", "Mo", "Mo", "Mo", "Mo", "Mo", "Mo", "Mo", "Mo", "Mo", "Mo", "Mo", "Mo", "Mo", "Mo", "Mo", "Mo", "Mo", "Mo", "Mo", "N", "N", "N", "N", "N", "Cu", "Cu", "Cu", "Cu", "Cu", "Cu", "Cu", "Cu", "Cu", "Cu", "Au", "Au", "Au", "Au", "Au", "Au", "Au", "Au", "Au", "Au", "Cu", "Cu", "Cu", "Cu", "Cu", "Cu", "Cu", "Cu", "Cu", "Cu", "Au", "Au", "Au", "Au", "Au", "Au", "Au", "Au", "Au", "Au", "Cu", "Cu", "Cu", "Cu", "Cu", "Cu", "Cu", "Cu", "Cu", "Cu", "Au", "Au", "Au", "Au", "Au", "Au", "Au", "Au", "Au", "Au", "Cu", "Cu", "Cu", "Cu", "Cu", "Cu", "Cu", "Cu", "Cu", "Cu", "Au", "Au", "Au", "Au", "Au", "Au", "Au", "Au", "Au", "Au"], "positions_angstrom": [[-11.456, 8.253, 5.509], [-0.009, 8.253, 5.509], [-2.871, 3.297, 5.509], [-5.732, 8.253, 5.509], [-8.594, 3.297, 5.509], [-7.153, 5.792, 5.507], [-10.014, 10.748, 5.507], [-12.876, 5.792, 5.507], [-1.429, 5.792, 5.507], [-4.291, 10.748, 5.507], [-7.163, 10.746, 5.5], [-10.024, 5.79, 5.5], [-12.886, 10.746, 5.5], [-1.439, 0.833, 5.5], [-4.301, 5.79, 5.5], [-8.586, 4.956, 6.669], [-11.448, 9.913, 6.669], [-0.001, 9.913, 6.669], [-2.863, 4.956, 6.669], [-5.725, 9.913, 6.669], [-4.337, 7.411, 6.607], [-7.198, 12.368, 6.607], [-10.06, 7.411, 6.607], [-12.922, 12.368, 6.607], [-1.475, 2.454, 6.607], [-7.111, 7.408, 6.612], [-9.973, 12.365, 6.612], [-12.835, 7.408, 6.612], [-1.388, 7.408, 6.612], [-4.25, 2.451, 6.612], [-5.726, 5.002, 6.61], [-8.588, 9.958, 6.61], [-11.45, 5.002, 6.61], [-0.003, 5.002, 6.61], [-2.865, 9.958, 6.61], [-8.582, 8.255, 7.914], [-11.444, 13.212, 7.914], [-14.305, 8.255, 7.914], [-2.858, 8.255, 7.914], [-5.72, 3.298, 7.914], [-7.145, 5.777, 8.093], [-10.007, 10.734, 8.093], [-12.868, 5.777, 8.093], [-1.422, 5.777, 8.093], [-4.283, 10.734, 8.093], [-4.314, 5.797, 8.061], [-7.176, 10.754, 8.061], [-10.038, 5.797, 8.061], [-12.899, 10.754, 8.061], [-1.452, 0.84, 8.061], [-5.722, 8.26, 8.106], [-8.584, 3.303, 8.106], [-11.446, 8.26, 8.106], [-14.308, 13.216, 8.106], [-2.861, 3.303, 8.106], [-8.655, 5.015, 9.484], [-11.517, 9.971, 9.484], [-0.07, 0.058, 9.484], [-2.931, 5.015, 9.484], [-5.793, 9.971, 9.484], [-7.264, 7.473, 9.449], [-10.126, 12.43, 9.449], [-12.988, 7.473, 9.449], [-1.541, 7.473, 9.449], [-4.403, 2.517, 9.449], [-8.537, 9.787, 9.457], [-11.399, 4.83, 9.457], [-14.26, 9.787, 9.457], [-2.814, 9.787, 9.457], [-5.675, 4.83, 9.457], [-9.896, 7.462, 9.453], [-12.758, 12.419, 9.453], [-1.311, 2.506, 9.453], [-4.172, 7.462, 9.453], [-7.034, 2.506, 9.453], [-5.723, 6.609, 10.747], [-8.585, 11.566, 10.747], [-11.447, 6.609, 10.747], [0.0, 6.609, 10.747], [-2.862, 1.652, 10.747], [-10.017, 9.088, 10.925], [-12.878, 14.044, 10.925], [-1.432, 4.131, 10.925], [-4.293, 9.088, 10.925], [-7.155, 4.131, 10.925], [-8.585, 6.608, 10.925], [-11.447, 11.565, 10.925], [0.0, 1.651, 10.925], [-2.862, 6.608, 10.925], [-5.723, 11.565, 10.925], [-7.154, 9.088, 10.925], [-10.015, 4.131, 10.925], [-12.877, 9.088, 10.925], [-1.43, 9.088, 10.925], [-4.292, 4.131, 10.925], [-8.553, 4.941, 12.278], [-11.421, 9.886, 12.287], [-14.281, 14.853, 12.275], [-2.836, 4.93, 12.268], [-5.698, 9.887, 12.287], [-4.369, 7.366, 12.242], [-7.22, 12.325, 12.27], [-10.083, 7.366, 12.258], [-12.948, 12.322, 12.277], [-1.498, 2.405, 12.257], [-7.105, 7.395, 12.285], [-9.965, 12.341, 12.269], [-12.836, 7.389, 12.275], [-1.374, 7.395, 12.268], [-4.244, 2.434, 12.278], [-5.758, 5.086, 12.284], [-8.604, 10.037, 12.29], [-11.48, 5.082, 12.283], [-0.025, 5.081, 12.283], [-2.893, 10.045, 12.283], [-8.573, 8.278, 13.709], [-11.454, 13.216, 13.686], [-0.013, 3.315, 13.688], [-2.872, 8.294, 13.666], [-5.719, 3.323, 13.695], [-7.173, 5.835, 13.789], [-10.034, 10.757, 13.768], [-12.895, 5.804, 13.772], [-1.442, 5.806, 13.75], [-4.311, 10.779, 13.777], [-4.296, 5.791, 13.679], [-7.138, 10.741, 13.716], [-10.024, 5.788, 13.702], [-12.883, 10.74, 13.729], [-1.434, 0.846, 13.709], [-5.671, 8.308, 16.196], [-8.567, 3.324, 16.078], [-11.471, 8.268, 16.079], [-0.047, 8.255, 16.047], [-2.863, 3.371, 16.143], [-8.613, 5.007, 15.06], [-11.476, 9.965, 15.09], [-0.029, 0.039, 15.063], [-2.88, 5.027, 15.048], [-5.725, 9.979, 15.107], [-7.174, 7.479, 15.116], [-10.008, 12.422, 15.03], [-12.908, 7.452, 15.052], [-1.469, 7.468, 15.012], [-4.292, 2.543, 15.066], [-8.574, 9.942, 15.084], [-11.432, 4.971, 15.072], [-14.303, 9.919, 15.081], [-2.861, 9.935, 15.067], [-5.704, 4.982, 15.07], [-10.046, 7.448, 15.012], [-12.88, 12.376, 15.058], [-1.451, 2.487, 15.041], [-4.322, 7.468, 14.985], [-7.14, 12.392, 15.038], [-4.293, 5.859, 16.165], [-7.197, 10.779, 16.234], [-10.059, 5.84, 16.204], [-12.943, 10.757, 16.275], [-1.46, 0.85, 16.21], [-2.334, 14.174, 17.762], [-1.118, 10.604, 18.02], [-14.074, 20.545, 17.841], [-5.682, 13.282, 17.386], [-4.071, 18.773, 17.443], [-9.734, 15.755, 18.022], [-8.48, 13.148, 17.958], [-6.547, 17.941, 17.888], [-12.723, 15.746, 17.402], [-10.058, 20.778, 17.317], [-4.564, 15.818, 18.23], [-3.622, 11.464, 17.823], [-2.025, 16.996, 17.844], [-7.201, 15.466, 17.477], [-6.258, 10.73, 18.118], [-11.695, 18.351, 18.192], [-11.137, 13.273, 17.464], [-8.962, 18.431, 17.484], [-14.338, 17.95, 17.471], [-13.768, 13.371, 18.071], [-3.17, 16.513, 20.14], [-1.844, 12.03, 19.928], [-14.782, 22.234, 20.069], [-6.236, 15.376, 20.045], [-4.704, 10.956, 20.097], [-10.178, 19.108, 19.992], [-9.009, 14.491, 20.008], [-7.712, 19.815, 19.984], [-13.393, 17.866, 20.013], [-11.895, 13.44, 19.982], [-4.004, 13.559, 19.869], [-2.547, 9.243, 19.78], [-1.085, 14.614, 19.918], [-6.86, 12.701, 19.934], [-5.291, 18.107, 20.001], [-11.237, 16.083, 19.971], [-9.747, 11.785, 19.786], [-8.256, 17.072, 19.868], [-13.976, 15.182, 20.036], [-12.469, 20.541, 19.923], [-2.368, 13.632, 22.076], [-0.938, 9.171, 22.076], [-13.815, 19.58, 22.076], [-5.23, 12.64, 22.076], [-3.799, 18.093, 22.076], [-9.523, 16.11, 22.076], [-8.092, 11.649, 22.076], [-6.661, 17.102, 22.076], [-12.384, 15.119, 22.076], [-10.954, 20.571, 22.076], [-4.515, 15.367, 22.076], [-3.084, 10.906, 22.076], [-1.653, 16.358, 22.076], [-7.376, 14.375, 22.076], [-5.946, 19.828, 22.076], [-11.669, 17.845, 22.076], [-10.238, 13.384, 22.076], [-8.807, 18.836, 22.076], [-14.531, 16.854, 22.076], [-13.1, 22.306, 22.076], [-2.931, 15.387, 24.292], [-1.5, 10.926, 24.292], [-14.378, 21.335, 24.292], [-5.793, 14.396, 24.292], [-4.362, 9.935, 24.292], [-10.086, 17.865, 24.292], [-8.655, 13.404, 24.292], [-7.224, 18.857, 24.292], [-12.947, 16.874, 24.292], [-11.516, 12.413, 24.292], [-3.647, 12.661, 24.292], [-2.216, 18.113, 24.292], [-0.785, 13.652, 24.292], [-6.509, 11.67, 24.292], [-5.078, 17.122, 24.292], [-10.801, 15.139, 24.292], [-9.37, 20.591, 24.292], [-7.939, 16.131, 24.292], [-13.663, 14.148, 24.292], [-12.232, 19.6, 24.292]]}, "notes_on_the_results": {"warnings": ["The first layer's atoms have moved sideways against one another by 0.6 Å in rms, so that layer has turned or rearranged under the rest of the film, and the results are for that structure. In PET-MAD this placing takes 1.64 J/m² to part, against a median of 1.64 for all 16.", "To fit the cell, the film's area is enlarged by over 5%. The metal's surface energy is that strained film's. The comparison with measurements used unstrained ones, so it doesn't test this one.", "The work to part, the contact angle and any cap on the work of adhesion are the strained film's too. A thick film or a drop would shed the strain, and its values would need a less strained cell."]}, "run_times": ["search of a film's placings with PET-MAD (240 atoms): 337 s on 16 vCPUs (AMD EPYC).", "r²SCAN+rVV10 relaxation of a slab (240 atoms): 636 s on 60 vCPUs (AMD EPYC).", "r²SCAN+rVV10 relaxation of a slab, 4 runs (80 to 160 atoms): 114 to 2,528 s each on 16 vCPUs (AMD EPYC, Intel Xeon).", "r²SCAN+rVV10 relaxation of a metal's crystal and slab, 4 runs (16 atoms): 35 to 87 s each on 16 vCPUs (AMD EPYC, Intel Xeon)."]}